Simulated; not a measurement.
{"formula": "LiCuGeF6", "space_group": "P-31c", "property": "refractive index and optical absorption", "method": {"name": "r²SCAN by independent particles, moved to HSE06's gap, without excitons, local fields, phonons or spin–orbit coupling", "program": "dft", "known_error": "In our tests on 54 crystals with direct gaps over 1.2 eV, it missed the refractive index measured below the gap by 3% on average, while Abbe numbers were about a quarter too high, and absorption near the edge was often only half the measured."}, "notes": ["The onsets share the error of HSE06's gap. In our tests on 80 compounds of Cu or Ag, HSE06 missed the measured gap by 0.35 eV on average, and was usually too narrow.", "The remaining notes are on the crystal's structure and ground state.", "r²SCAN puts Cu's and Ag's filled d levels too high, so such a compound's gap is typically 1 to 2 eV too narrow, and can close."], "caution": "Some of these results are doubtful; see the notes after them.", "values": {"refractive_index_at_long_wavelengths": 1.53, "electronic_permittivity": 2.36, "refractive_index_at_589_nm": 1.57, "refractive_index_at_589_nm_by_polarisation": {"across c": 1.57, "along c": 1.58}, "birefringence_at_long_wavelengths": 0.006, "birefringence_at_589_nm": 0.011, "abbe_number": null, "onset_of_direct_absorption_at_1_per_μm_eV": 2.82, "onset_above_band_gap_eV": 0.24, "onset_of_direct_absorption_at_10_per_μm_eV": 4.41, "direct_absorption_at_589_nm_per_μm": 0, "efficiency_of_an_ideal_solar_cell_0.5_μm_thick_by_direct_absorption_percent": 6.5}, "structure": {"cell": {"a": 5.036, "c": 9.265}, "sites": [["Li", "2c", "1/3", "2/3", 0.25], ["Cu", "2b", 0, 0, 0], ["Ge", "2d", "2/3", "1/3", 0.25], ["F", "12i", 0.0296, 0.376, 0.64]], "relaxed_in": "r²SCAN", "starting_structure": "a calculated one from the Alexandria database"}, "ground_state": {"method": "r²SCAN", "program": "dft", "energy_above_hull_meV_per_atom": 87, "magnetic_order": "none"}, "notes_on_the_results": {"notes": ["Every transition is moved up by 1.99 eV, which makes the least direct gap 2.57 eV, as in HSE06. That is also its band gap.", "The transition across r²SCAN's least direct gap, at Γ, is forbidden or nearly so: its Kane energy 2|p|²/m is under 0.01 eV. No transition at that point up to 3.0 eV higher has a mean Kane energy of 1 eV.", "The polarisations' onsets lie close together: their spread, from where one reaches 1 per μm to where all do, is 0.01 eV.", "Up to 10 eV, the mean ε₂, smoothed by 0.1 eV, has peaks of 1.0 at 4.8 eV, 0.26 at 6.1 eV and 1.1 at 9.3 eV.", "The mean index rises by 0.0441 from 656 to 486 nm, for an Abbe number of 13.0, which doesn't count, since the crystal absorbs at or near those wavelengths.", "Sunlight (AM1.5G) offers 5.3 mA/cm² above the band gap of 2.57 eV, of which a film 500 nm thick on a mirror, with no reflection at its front, absorbs 3.1. With only the radiative loss of a perfect absorber with that gap, a film's efficiency would be 6.5%. That is as uncertain as the absorption near the edge.", "The shift exceeds the gap that it corrects, so the strength of the absorption near the edge is uncertain."]}, "run_times": {"this_property": ["HSE06 single point with band energies (18 atoms, 75 k-points, bands at 3 k-points): 40 s on 16 vCPUs (Intel Xeon).", "r²SCAN single point with independent-particle optics (18 atoms, 196 k-points, 126 bands, k·p interpolation between the k-points): 60 s on 4 vCPUs (Intel Xeon).", "r²SCAN single point with independent-particle optics (18 atoms, 196 k-points, 1 k-point for the optics, 23 empty bands): 24 s on 4 vCPUs (Intel Xeon).", "Together these used 16 vCPU-minutes."]}}